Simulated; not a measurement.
{"step": "Rh(cyclo[C(CH2)CHCHCHCH])(chd)* → Rh(chd)* + cyclo[C(CH2)CHCHCHCH]*", "abbreviations": {"chd": "1,3-cyclohexadiene, C6H8"}, "face": "Rh(211)", "about": "Part of a network of reactions for the thermal atomic layer deposition of Rh on itself. The slab was cut from the crystal at rev-vdW-DF2's lattice (a = 3.811 Å), and is 8.4 Å thick, with its lowest 50% of atoms held. It has (111) terraces three atoms wide, between (100) steps. In rev-vdW-DF2's tests of this slab with Cl, CO and an adatom, a finer k-mesh than the energies' moved an energy of adsorption by up to 0.02 eV (1.3%), a wider cell (where the site was the same) by 0.006 eV (0.4%), and more held layers by 0.03 eV (1.7%), where the percentages are of those energies' mean size. The clean slab has no moment in rev-vdW-DF2, but r²SCAN+rVV10 has a magnetic state that is 2 meV an atom lower, which isn't used.", "method": "Plane-wave PAW DFT in our DFT code. rev-vdW-DF2 made the structures and vibrations, from starts that learned potentials proposed, and r²SCAN+rVV10, optB88-vdW and RPBE are single points on those structures. optB88-vdW is close kin to rev-vdW-DF2, so their agreement shows little, and RPBE has no dispersion, so it binds large fragments too weakly. A star marks what is adsorbed. Each fragment is alone in its cell on a clean face, where a film that grows is crowded and rough. Energies are electronic, with no zero-point energy unless they say so. The slab is Rh120, with its lowest 60 atoms held, in a cell of 1.78 nm² by 25 Å, with a dipole correction. Its k-mesh is 2×2 shifted for structures and 2×2 shifted for energies, which are extrapolated from a Gaussian smearing of 0.2 eV. Each energy had a search for lower electronic states. rev-vdW-DF2's also tested for a magnet, and the other methods have spin only where it found one. Wavenumbers are with the slab held still, so by the reduced mass the stretch of a bond to one of its atoms is too low, by up to about half where that atom is much the lighter. Reactants and products are each at their lowest found, and apart, from runs that aren't among those timed here. Atoms count as bonded within 1.22 times the sum of their covalent radii plus 0.1 Å, and hollows of different stacking aren't told apart.", "search": "The learned potential PET-MAD began 32 scans, and refined the lowest, which it also tried at 24 other places. Another learned potential climbed from 32 copies of the lowest tops. DFT tried 2 of the lowest paths, and a lower one may exist. Moves between sites and conformers are taken to be faster than the step. One calculator jumped between all these structures, which is the likely cause of any warning on its trajectory's energy.", "known_errors": ["Against 15 barriers of small molecules on Ru, Rh, Ir and NiAl, derived from measurements (three are those of functionals that match molecular beams, one of them RPBE), the mean absolute error was 0.41 eV (46% of the mean size) in rev-vdW-DF2, 0.50 (55%) in r²SCAN+rVV10, 0.35 (39%) in optB88-vdW and 0.16 (18%) in RPBE. On average rev-vdW-DF2 put the 7 from the gas 0.56 eV (77%) too low, the 5 splittings on the surface 0.29 eV (31%) too low and the 3 recombinations 0.28 eV (22%) too high. In rev-vdW-DF2, 29 differences between them of over 0.2 eV (0.87 on average) were 58% off, and 86% had the right sign. So rev-vdW-DF2 missed our pass mark (0.2 eV and 25%, with differences under 50% off and 85% right in sign). RPBE met it. Trends between faces are barely tested. No measured case had a halogen, a precursor or a large ligand, or was on Mo or a silicide.", "In all 26 whole reactions that were checked against tabulated enthalpies (of metal halides, carbonyls and RuO₄), all four methods put the way from the gaseous precursor to the film too far uphill, by a mean 1.6 to 1.9 eV a molecule (47% to 57% of the mean size). Their spread doesn't show this error, and how it's shared among the steps is unknown.", "A random 162 steps were searched again on PET-MAD alone, about three times as hard and from another seed. In rev-vdW-DF2 its top was over 0.1 eV lower (about 14% of a typical barrier) in 24, and that much higher in 11. Only 10 of the lower ones were converged saddles that lead to the products, and those were at most 0.5 eV lower.", "As a test of the program alone, VASP made r²SCAN+rVV10 single points on the same structures for 1099 steps of smaller fragments without spin. Its barriers differed from our DFT code's by a mean 0.004 eV (0.6% of their mean size), and by at most 0.03."], "outcome": "On the lowest proposed path DFT found no saddle, and its start relaxed straight to the products. The top is no stationary point: DFT relaxed it with its reacting coordinates held where PET-MAD's path was highest, and with springs on any other bond within the adsorbate that was about to part.", "top_above_the_reactants_eV": {"r²SCAN+rVV10": 0.17, "optB88-vdW": 0.08, "RPBE": -0.08}, "reaction_energy_eV": {"rev-vdW-DF2": -0.69, "r²SCAN+rVV10": -0.71, "optB88-vdW": -0.76, "RPBE": -0.81, "range": "0.12 eV, 16% of their mean size (0.07 eV without RPBE)", "signs": "agree"}, "rates": {"about": "By transition-state theory, at kT/h over the highest in free energy of the top and the two sides, with no tunnelling, diffusion or count of equivalent paths. Where two fragments meet, a constant is per site, and is to be multiplied by both coverages. The adsorbate's atoms vibrate harmonically on a rigid slab, with imaginary modes and those under 50 cm⁻¹ raised to that, which understates the entropy of what is loosely bound.", "°C": [200, 300, 400], "forward": {"rev-vdW-DF2_zero_point_change_to_the_top_eV": -0.01, "rev-vdW-DF2_prefactor_over_the_top_at_300_°C_per_s": "4.1e+12", "log10_rate_constant_per_s": {"rev-vdW-DF2": [11.4, 11.6, 11.8], "r²SCAN+rVV10": [10.8, 11.2, 11.4], "optB88-vdW": [11.8, 12.0, 12.1], "RPBE": [13.0, 13.1, 13.1], "range": [2.2, 1.9, 1.7], "range_without_RPBE": [1.0, 0.8, 0.7]}}, "backward": {"rev-vdW-DF2_zero_point_change_to_the_top_eV": -0.02, "rev-vdW-DF2_prefactor_over_the_top_at_300_°C_per_s": "1.7e+12", "log10_rate_constant_per_s": {"rev-vdW-DF2": [3.7, 5.2, 6.3], "r²SCAN+rVV10": [3.0, 4.6, 5.8], "optB88-vdW": [3.4, 5.0, 6.1], "RPBE": [4.1, 5.7, 6.8], "range": [1.1, 1.1, 1.0], "range_without_RPBE": [0.7, 0.6, 0.5]}}}, "in_rev-vdW-DF2": {"apart": {"Rh(cyclo[C(CH2)CHCHCHCH])(chd)*": "Rh to 5 Rh; C to 1 Rh (×9)", "Rh(chd)*": "Rh to 5 Rh; C to 1 Rh (×2)", "cyclo[C(CH2)CHCHCHCH]*": "C to 1 Rh (×5)"}, "along_the_path": {"top": {"eV_against_the_top_on_the_structures_mesh": 0.0, "parting_Rh1–C6_Å": 3.25, "bonded": "Rh to 5 Rh; C to 1 Rh (×9)"}, "after": {"eV_against_the_top_on_the_structures_mesh": -0.06, "parting_Rh1–C6_Å": 3.01, "bonded": "Rh to 5 Rh; C to 1 Rh (×9)"}}, "at_the_top": {"bonds_to_the_slab_Å": {"Rh1–Rh(s)": [2.56, 2.58, 2.59, 2.62, 2.63], "C2–Rh(s)": [2.16], "C5–Rh(s)": [2.08], "C6–Rh(s)": [2.48], "C8–Rh(s)": [2.19], "C10–Rh(s)": [2.2], "C12–Rh(s)": [2.21], "C14–Rh(s)": [2.28], "C18–Rh(s)": [2.12], "C26–Rh(s)": [2.17]}, "own_bonds_Å": {"C2–C5": 1.47, "C5–C6": 1.48, "C6–C8": 1.47, "C8–C10": 1.44, "C5–C12": 1.45, "C10–C12": 1.46, "Rh1–C16": 2.11, "C14–C16": 1.45, "C16–C18": 1.48, "C18–C20": 1.52, "C20–C23": 1.53, "C14–C26": 1.43, "C23–C26": 1.51}, "bader_charge_e": -0.36, "bader_charges_e": {"Rh1": 0.09, "C5": -0.08, "C6": -0.11, "C8": -0.08, "C10": -0.08, "C12": -0.09, "C14": -0.09, "C16": -0.11, "C18": -0.08, "C20": 0.05, "C23": 0.04, "C26": -0.08}, "work_function_eV": {"clean": 5.14, "with_it": 4.29}, "d_band_centre_of_the_bonded_atoms_when_clean_eV": -1.7, "largest_move_of_a_slab_atom_Å": 0.22, "wavenumbers_cm-1": "33i 80 93 100 101 117 139 160 171 206 233 261 297 318 319 373 381 407 424 512 518 557 560 588 610 639 712 717 731 742 758 783 800 810 832 852 875 878 899 913 929 935 967 971 990 992 1024 1043 1068 1117 1129 1149 1190 1199 1230 1250 1286 1304 1307 1318 1333 1363 1377 1383 1392 1413 1418 2574 2865 2912 2916 2941 2967 2974 2979 3020 3024 3060 3090 3103 3110", "structure_Å": "Rh1 0.00 0.00 0.75; C2 3.32 3.79 2.02; H3 4.03 4.39 2.61; H4 2.28 3.97 2.30; C5 3.70 2.37 1.96; C6 2.84 1.17 1.80; H7 1.79 1.19 2.11; C8 3.70 -0.01 2.00; H9 3.31 -0.95 2.40; C10 5.06 0.43 2.08; H11 5.90 -0.14 2.49; C12 5.06 1.89 1.98; H13 5.93 2.51 2.18; C14 -1.95 0.78 2.39; H15 -1.50 1.72 2.75; C16 -1.16 -0.43 2.46; H17 -0.28 -0.44 3.13; C18 -1.87 -1.70 2.22; H19 -1.30 -2.58 2.55; C20 -3.31 -1.73 2.73; H21 -3.26 -1.72 3.84; H22 -3.80 -2.67 2.44; C23 -4.14 -0.53 2.27; H24 -4.96 -0.34 3.00; H25 -4.70 -0.79 1.33; C26 -3.34 0.75 2.10; H27 -3.90 1.67 2.28; Rh(s) 0.43 -1.30 -1.41; Rh(s) -0.13 1.40 -1.41; Rh(s) 2.24 0.52 -0.51; Rh(s) -1.77 -1.77 0.10; Rh(s) -2.38 0.97 0.16; Rh(s) 3.52 4.83 0.14; Rh(s) 4.27 2.26 -0.04; Rh(s) 4.67 -0.41 0.09"}}, "notes": ["Whatever has over nine atoms other than H is in a wider cell than the rest. Each energy is taken against its own cell's clean slab.", "In RPBE the top lies below the reactants or the products, so the barrier is only the rise to the higher of those."], "doubts": ["Some of these results are doubtful; see the notes after them."], "notes_on_the_results": {"doubts": ["Rh(cyclo[C(CH2)CHCHCHCH])(chd)* has a ring that lies on the slab, and holds its Rh by only one carbon, so it's well on the way to splitting."]}, "run_times": ["a search for a fragment's poses with the learned potential PET-MAD (147 atoms): 3,297 s on 16 vCPUs (Intel Xeon).", "a search for a step's saddles with the learned potential PET-MAD (147 atoms): 2,462 s on 16 vCPUs (Intel Xeon).", "rev-vdW-DF2 search for a saddle and its ends in our DFT code, with the learned potential PET-MAD choosing the steps, 2 runs (147 atoms): 1,396 to 1,874 s each on 16 vCPUs (AMD EPYC).", "rev-vdW-DF2 relaxation of a slab in our DFT code (120 atoms): 124 s on 16 vCPUs (AMD EPYC).", "rev-vdW-DF2 single point on a slab in our DFT code, with a search for lower electronic states, 3 runs (120 to 147 atoms): 351 to 678 s each on 16 vCPUs (Intel Xeon).", "r²SCAN+rVV10 single point on a slab in our DFT code, with a search for lower electronic states, 2 runs (120 to 147 atoms): 295 to 432 s each on 16 vCPUs (AMD EPYC, Intel Xeon).", "optB88-vdW single point on a slab in our DFT code, with a search for lower electronic states, 2 runs (120 to 147 atoms): 85 to 183 s each on 16 vCPUs (AMD EPYC, Intel Xeon).", "RPBE single point on a slab in our DFT code, with a search for lower electronic states, 2 runs (120 to 147 atoms): 109 to 174 s each on 16 vCPUs (AMD EPYC, Intel Xeon).", "searches for saddles and their ends with a learned potential, and not DFT (147 atoms): 48 s on one shared H100.", "rev-vdW-DF2 force constants of an adsorbate by finite differences in our DFT code, 5 runs (147 atoms): 1,553 to 8,226 s each on 16 vCPUs (AMD EPYC, Intel Xeon)."]}